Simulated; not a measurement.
{"subject": "3C-SiC with P on 3.7% of the Si sites (1.8×10²¹ cm⁻³)", "series": ["Dopants on 3.7% of the Si sites of 3C-SiC (1.8×10²¹ cm⁻³)", "P on Si in 3C-SiC"], "host": {"name": "3C-SiC", "space_group": "F-43m", "conventional_vectors_ang": {"a": [4.357, 0.0, 0.0], "b": [0.0, 0.0, 4.357], "c": [0.0, -4.357, 0.0]}, "about": "Its lattice was relaxed beforehand in our DFT code, with r²SCAN.", "conduction_edge_at": "X", "valence_edge_at": "Γ"}, "cell": {"about": "One neutral dopant in a periodic cell with the undoped lattice, so the dopants form an ordered array, all of them substitutional, with no pairs, clusters or compensating defects. It doesn't show whether so much can be dissolved, or how much of it would be active in a real sample. In particular, one neutral dopant can't form a negative DX centre by taking another's electron.", "formula": "Si26C27P", "nearest_dopants_apart_ang": 9.2, "vectors_ang": [[0.0, 6.535, 6.535], [6.535, 0.0, 6.535], [6.535, 6.535, 0.0]]}, "structure": {"method": "r²SCAN in VASP 6.6.1 (our patched build), on a k-mesh of 3×3×3, through Γ, with our own optimiser. PBEsol first relaxed 6 starts with no symmetry in a cell of 64 atoms: the dopant on its site, with its neighbours moved out or in, with a bond broken in either of two ways, and shaken. r²SCAN then relaxed the lowest few there, each with the symmetry that it nearly had, and the best once more with no symmetry and a bond stretched. The lowest, and up to three others that might be lower at this concentration, were then relaxed in this cell. A form with less symmetry is taken only if it's lower by about 0.03 eV. In r²SCAN, a dopant whose valence differs from the replaced atom's began with a moment, and unless one is given lost it, or was lower without it. A hybrid's own relaxation, which wasn't run, might trap a carrier that this leaves free.", "site": "Si site, beside 4 C", "point_group": "-43m", "keeps_the_site's_symmetry": true, "dopant's_move_ang": 0.0, "bonds_ang": ["C 1.831", "C 1.831", "C 1.831", "C 1.831"], "the_replaced_atom's_bonds_ang": ["C 1.887", "C 1.887", "C 1.887", "C 1.887"], "atoms_near_the_dopant_ang": ["P 0.000 0.000 0.000", "C 1.057 -1.057 -1.057", "C 1.057 1.057 1.057", "C -1.057 -1.057 1.057", "C -1.057 1.057 -1.057", "Si 2.184 2.184 -0.018", "Si -2.184 -2.184 -0.018", "Si 2.184 -0.018 2.184", "Si 0.018 -2.184 2.184", "Si -2.184 -0.018 -2.184", "Si 0.018 2.184 -2.184", "Si -0.018 2.184 2.184", "Si -2.184 0.018 2.184", "Si -2.184 2.184 0.018", "Si -0.018 -2.184 -2.184", "Si 2.184 0.018 -2.184", "Si 2.184 -2.184 0.018", "C 3.269 1.089 -1.089", "C -1.089 -3.269 -1.089", "C 3.269 -1.089 1.089", "C 1.089 -3.269 1.089", "C -1.089 -1.089 -3.269", "C 1.089 1.089 -3.269", "C 1.089 -1.089 3.269", "C 1.089 3.269 -1.089", "C -3.269 -1.089 -1.089", "C -1.089 1.089 3.269", "C -1.089 3.269 1.089", "C -3.269 1.089 1.089"]}, "lattice_strain": {"method": "r²SCAN in VASP 6.6.1 (our patched build): the doped cell's stress, less the undoped cell's and corrected for the plane waves' cutoff and the forces left on its atoms, over the host's stiffness. This is the strain that would free the cell, to first order, averaged over the dopant's orientations. It includes the free carriers' own effect. The bands below are at the undoped lattice, and the gap's further change is the undoped host's under this strain, in r²SCAN.", "known_error": "Against measured lattices, for 17 dopants in Si, Ge, diamond, GaAs, GaSb and two oxides, the median error in the strain over the dopants' density was 0.25 Å³, or 9%, with every sign right, which passed our check. In those oxides, Nb's in SrTiO₃ was 1% too large, and Sn's in In₂O₃ 37% too small. It has no layered host.", "mean_linear_strain_percent": -0.16, "linear_strain_over_the_dopants'_density_ang3": -0.89, "gap's_further_change_eV": -0.003}, "bands": {"method": "Each method is a self-consistent run in VASP 6.6.1 (our patched build) on the structure above, with a Gaussian smearing of 0.08 eV and no spin–orbit coupling. Our own script unfolds its orbitals by projecting them on the host's Bloch states. A doped cell's band edge is where most of the weight of the host's edge state has gone, so the dopant's own states may lie in the gap beyond it. Where the dopant splits degenerate states, an edge or valley is the mean of those that fold onto one k-point of the cell. Changes are from the same cell with no dopant, and an edge's own shift is against the mean potential at the cores of the host's atoms beyond the dopant's neighbours. A share on an atom is that of the weight within all the atoms' spheres. Carriers count as free where over half of their orbital (or 35%, if that gives a whole number of them) lies on the host's few states nearest the edge, or nearly all on its nearest dozen, and the edge itself holds some. Two filled orbitals that share one such state evenly count as one. The plane waves reach 430 eV, with the PAW files C_GW, P_GW and Si_GW. The undoped host's Fermi surface for that many carriers comes from fine k-meshes of its primitive cell, in the same method, at 0 K, and gives the rigid bands' values. The unfolded band's shift and slope at 2 pairs of k-points then give the values with the dopant, and those with the same carriers in a uniform background in its place. Those points lie away from the array's Bragg planes, on HSE06's surface for the nearest of 0.5, 1, 2 or 3 carriers in the cell. An ordered array also slows an orbital just by mixing in the host's states that it folds nearby, as a random alloy wouldn't. So the slope is divided by that which the same mixture of up to 14 of the nearest would have in the rigid bands. The Fermi level and the edges keep the array's repulsion between those states, except among nearly level ones, whose mean is taken. The optical mass is ne²/ε₀ωp², with ωp unscreened, so a measured plasma edge lies lower by about √ε∞. It has no enhancement by phonons. None of these functionals has the carriers' dynamical screening, which narrows a real doped crystal's gap, and only the hybrid has part of their exchange. The array folds host states near the conduction edge onto each other, and the dopant's self-consistent potential mixes them. The scattering potential is the root-mean-square matrix element between those that first become nearly level, about 0.89 eV from the edge and 0.96 Å⁻¹ apart, times the cell's volume. Where a second band is nearly level at the same wavevector, the mean includes the element with it too, which may be zero by symmetry. In the Born approximation the rate of scattering between them goes as its square. It isn't a mobility, and says nothing of scattering between other states. It's left out where the dopant mixes them strongly with further levels.", "known_error": "The masses missed our check against measured plasma energies: for 10 pairs of host and dopant, HSE06's median error was 32%, and the meta-GGAs' 19 to 34%. In HSE06, Mo in In₂O₃ got no mass, and counts as a miss. P in Ge was within 1%, Sn in In₂O₃ about 10% too light, C in GaAs 45% too heavy, and Nb in SrTiO₃ 65% too light. Two labs' masses for Al in ZnO themselves differ by a factor of 1.8. The rise of the absorption edge, or of the Fermi level over the valence edge, missed our check: for 10 donors in oxides and GaN, HSE06's was always above the measured one, by a median of 0.24 eV, or 82%, and the meta-GGAs' by 0.23 to 0.29 eV. It had the right order in 39 of the 41 pairs of one lab's samples that differ by over 0.05 eV. The gap's narrowing by carriers missed our check: for Si in β-Ga₂O₃ and Zn in GaAs, HSE06 gave only about 12% of that inferred from measurements, and the meta-GGAs about 5%. In our tests on F in ZnO and Al in Si, a cutoff of 620 eV with finer grids moved the meta-GGAs' change of gap, Fermi level and mass by at most 1%. For Al in 54 atoms of Si, a finer k-mesh moved HSE06's by 3%, 1% and under 1%. The array's shape matters. For 147 dopants in two shapes of cell, scaled to one concentration, r²SCAN's change of gap differed by a median of 0.012 eV (28% of it), and for one in ten by over 0.04 eV, or more than its own size. Between two shapes of cell, for 120 donors and acceptors in r²SCAN, the dopant's effect on the Fermi level differed by a median of 0.006 eV (2% of its depth), and for one in ten by over 0.04 eV (9%). Its effect on the mass differed by under 4% of the mass for nine in ten.", "HSE06, a screened hybrid": {"k_mesh": "2×2×2, through Γ", "spin": "It was run without spin.", "outcome": "Each dopant gives 1 free electron to the host's conduction band, or 1.8×10²¹ cm⁻³.", "undoped_gap_eV": 2.224, "gap_change_eV": -0.078, "conduction_edge": {"shift_eV": -0.133, "weight_kept_percent": 99, "on_the_dopant_percent": 5.4}, "valence_edge": {"shift_eV": -0.055, "weight_kept_percent": 98, "on_the_dopant_percent": 0.8}, "free_electrons": {"with_the_dopant": {"fermi_level_above_the_conduction_edge_eV": 0.734, "fermi_level_above_the_valence_edge_eV": 2.881, "optical_mass_in_electron_masses": 0.367, "unscreened_plasma_energy_eV": 2.6}, "undoped_in_a_uniform_background": {"gap_change_eV": -0.076, "fermi_level_above_the_conduction_edge_eV": 0.745, "optical_mass_in_electron_masses": 0.363, "unscreened_plasma_energy_eV": 2.61}, "undoped_with_rigid_bands": {"fermi_level_above_the_conduction_edge_eV": 0.728, "optical_mass_in_electron_masses": 0.37, "unscreened_plasma_energy_eV": 2.58, "states_at_the_fermi_level_per_eV_cm3": 4.2e+21}}, "band_at_the_fermi_surface": {"slope_over_the_undoped_band's": 1.01, "at_each_pair_of_k_points": [1.01, 1.01], "with_only_the_seven_nearest_put_down_to_the_array": 1.01, "with_the_array's_own_slowing": 1.0, "weight_kept_percent": 99, "on_the_dopant_percent": 5.6, "mostly_in_its_shell": "d", "on_the_replaced_atom_when_undoped_percent": 2.5}, "scattering_potential_for_electrons_eV_ang3": 22.0}, "r²SCAN, a meta-GGA": {"k_mesh": "6×6×6, through Γ", "spin": "It was run without spin.", "outcome": "Each dopant gives 1 free electron to the host's conduction band, or 1.8×10²¹ cm⁻³.", "undoped_gap_eV": 1.72, "gap_change_eV": -0.025, "conduction_edge": {"shift_eV": -0.082, "weight_kept_percent": 99, "on_the_dopant_percent": 5.7}, "valence_edge": {"shift_eV": -0.057, "weight_kept_percent": 98, "on_the_dopant_percent": 0.7}, "free_electrons": {"with_the_dopant": {"fermi_level_above_the_conduction_edge_eV": 0.701, "fermi_level_above_the_valence_edge_eV": 2.397, "optical_mass_in_electron_masses": 0.384, "unscreened_plasma_energy_eV": 2.54}, "undoped_in_a_uniform_background": {"gap_change_eV": -0.016, "fermi_level_above_the_conduction_edge_eV": 0.712, "optical_mass_in_electron_masses": 0.379, "unscreened_plasma_energy_eV": 2.55}, "undoped_with_rigid_bands": {"fermi_level_above_the_conduction_edge_eV": 0.711, "optical_mass_in_electron_masses": 0.38, "unscreened_plasma_energy_eV": 2.55, "states_at_the_fermi_level_per_eV_cm3": 4.3e+21}, "rigid_bands'_change_with_spin_orbit_coupling": {"fermi_level's_depth_eV": 0.0, "optical_mass_percent": 0}}, "band_at_the_fermi_surface": {"slope_over_the_undoped_band's": 0.99, "at_each_pair_of_k_points": [0.99, 0.99], "with_only_the_seven_nearest_put_down_to_the_array": 0.99, "with_the_array's_own_slowing": 0.98, "weight_kept_percent": 98, "on_the_dopant_percent": 6.0, "mostly_in_its_shell": "p", "on_the_replaced_atom_when_undoped_percent": 2.6}, "scattering_potential_for_electrons_eV_ang3": 21.0}, "TASK, a meta-GGA made for band gaps": {"k_mesh": "6×6×6, through Γ", "spin": "It was run without spin.", "outcome": "Each dopant gives 1 free electron to the host's conduction band, or 1.8×10²¹ cm⁻³.", "undoped_gap_eV": 1.99, "gap_change_eV": -0.061, "conduction_edge": {"shift_eV": -0.12, "weight_kept_percent": 99, "on_the_dopant_percent": 5.8}, "valence_edge": {"shift_eV": -0.059, "weight_kept_percent": 98, "on_the_dopant_percent": 0.8}, "free_electrons": {"with_the_dopant": {"fermi_level_above_the_conduction_edge_eV": 0.753, "fermi_level_above_the_valence_edge_eV": 2.683, "optical_mass_in_electron_masses": 0.358, "unscreened_plasma_energy_eV": 2.63}, "undoped_in_a_uniform_background": {"gap_change_eV": -0.053, "fermi_level_above_the_conduction_edge_eV": 0.766, "optical_mass_in_electron_masses": 0.353, "unscreened_plasma_energy_eV": 2.64}, "undoped_with_rigid_bands": {"fermi_level_above_the_conduction_edge_eV": 0.761, "optical_mass_in_electron_masses": 0.356, "unscreened_plasma_energy_eV": 2.64, "states_at_the_fermi_level_per_eV_cm3": 4e+21}}, "band_at_the_fermi_surface": {"slope_over_the_undoped_band's": 0.99, "at_each_pair_of_k_points": [0.99, 0.99], "with_only_the_seven_nearest_put_down_to_the_array": 0.99, "with_the_array's_own_slowing": 0.99, "weight_kept_percent": 98, "on_the_dopant_percent": 6.2, "mostly_in_its_shell": "p", "on_the_replaced_atom_when_undoped_percent": 2.6}, "scattering_potential_for_electrons_eV_ang3": 24.0}, "LAK, a meta-GGA made for gaps and bonding": {"k_mesh": "6×6×6, through Γ", "spin": "It was run without spin.", "outcome": "Each dopant gives 1 free electron to the host's conduction band, or 1.8×10²¹ cm⁻³.", "undoped_gap_eV": 2.132, "gap_change_eV": -0.066, "conduction_edge": {"shift_eV": -0.123, "weight_kept_percent": 99, "on_the_dopant_percent": 6.1}, "valence_edge": {"shift_eV": -0.056, "weight_kept_percent": 98, "on_the_dopant_percent": 0.7}, "free_electrons": {"with_the_dopant": {"fermi_level_above_the_conduction_edge_eV": 0.686, "fermi_level_above_the_valence_edge_eV": 2.752, "optical_mass_in_electron_masses": 0.39, "unscreened_plasma_energy_eV": 2.52}, "undoped_in_a_uniform_background": {"gap_change_eV": -0.06, "fermi_level_above_the_conduction_edge_eV": 0.699, "optical_mass_in_electron_masses": 0.384, "unscreened_plasma_energy_eV": 2.54}, "undoped_with_rigid_bands": {"fermi_level_above_the_conduction_edge_eV": 0.694, "optical_mass_in_electron_masses": 0.387, "unscreened_plasma_energy_eV": 2.53, "states_at_the_fermi_level_per_eV_cm3": 4.4e+21}}, "band_at_the_fermi_surface": {"slope_over_the_undoped_band's": 0.99, "at_each_pair_of_k_points": [0.99, 0.99], "with_only_the_seven_nearest_put_down_to_the_array": 0.99, "with_the_array's_own_slowing": 0.98, "weight_kept_percent": 98, "on_the_dopant_percent": 6.5, "mostly_in_its_shell": "p", "on_the_replaced_atom_when_undoped_percent": 2.6}, "scattering_potential_for_electrons_eV_ang3": 23.0}, "agreement": "The methods agree on the number of free carriers. At the undoped lattice the gap narrows in HSE06, r²SCAN, TASK and LAK. Against the rigid bands', the optical mass changes by no more than 8% in HSE06, r²SCAN, TASK and LAK."}, "run_times": ["PBEsol relaxation of a doped cell in VASP, 6 runs (64 atoms): 103 to 420 s each on 8 vCPUs (AMD EPYC).", "r²SCAN relaxation of a doped cell in VASP (64 atoms): 418 s on 16 vCPUs (AMD EPYC).", "r²SCAN relaxation of a doped cell in VASP (64 atoms): 1,355 s on 32 vCPUs (AMD EPYC).", "r²SCAN relaxation of a doped cell in VASP (54 atoms): 505 s on 8 vCPUs (AMD EPYC).", "r²SCAN bands of the doped cell in VASP (54 atoms): 539 s on 16 vCPUs (AMD EPYC).", "r²SCAN stress of the doped cell in VASP (54 atoms): 683 s on 16 vCPUs (AMD EPYC).", "r²SCAN stress of the undoped cell in VASP (54 atoms): 946 s on 16 vCPUs (AMD EPYC).", "r²SCAN bands of the undoped cell in VASP (54 atoms): 290 s on 32 vCPUs (AMD EPYC).", "r²SCAN bands of the undoped cell with carriers in a uniform background in VASP (54 atoms): 388 s on 16 vCPUs (AMD EPYC).", "TASK bands of the doped cell in VASP (54 atoms): 364 s on 16 vCPUs (AMD EPYC).", "TASK bands of the undoped cell in VASP (54 atoms): 281 s on 32 vCPUs (AMD EPYC).", "TASK bands of the undoped cell with carriers in a uniform background in VASP (54 atoms): 457 s on 16 vCPUs (AMD EPYC).", "LAK bands of the doped cell in VASP (54 atoms): 552 s on 16 vCPUs (AMD EPYC).", "LAK bands of the undoped cell in VASP (54 atoms): 185 s on 32 vCPUs (AMD EPYC).", "LAK bands of the undoped cell with carriers in a uniform background in VASP (54 atoms): 475 s on 16 vCPUs (AMD EPYC).", "HSE06 bands of the doped cell in VASP (54 atoms): 793 s on 32 vCPUs (AMD EPYC).", "HSE06 bands of the undoped cell in VASP (54 atoms): 995 s on 32 vCPUs (AMD EPYC).", "HSE06 bands of the undoped cell with carriers in a uniform background in VASP (54 atoms): 1,065 s on 32 vCPUs (AMD EPYC)."]}